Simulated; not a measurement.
{"formula": "RbZn2(BO3)Cl2", "space_group": "R32", "property": "electric field gradients and quadrupole couplings", "method": {"name": "r²SCAN", "program": "our DFT code", "known_error": "In our tests on 74 crystals, 83 quadrupole couplings of various elements lay typically 10% from the measured ones, and within 25% four times in five, though small ones can be far off."}, "notes": ["The gradients are for atoms at rest. Vzz is the tensor's principal value of largest size. A coupling is the size of eQVzz/h, for the isotope's tabulated quadrupole moment Q (Stone, IAEA, INDC(NDS)-0833, 2021).", "The remaining notes are on the crystal's structure and ground state.", "The gap in r²SCAN is typically 20 to 30% too narrow, by our tests."], "caution": "Some of these results are doubtful; see the notes after them.", "structure": {"cell": {"a": 4.972, "c": 27.379}, "sites": [["Rb", "3a", 0, 0, 0], ["Zn", "6c", 0, 0, 0.1926], ["B", "3b", 0, 0, 0.5], ["O", "9e", 0.7236, 0, 0.5], ["Cl", "6c", 0, 0, 0.275]], "relaxed_in": "r²SCAN", "starting_structure": "a calculated one from the Open Quantum Materials Database"}, "values": {"sites": {"Rb": {"Vzz_1e21_V_per_m2": 1.71, "asymmetry": 0.0, "isotope": "87Rb", "quadrupole_coupling_size_MHz": 5.54, "highest_NQR_line_MHz": 2.77}, "Zn": {"Vzz_1e21_V_per_m2": 0.8, "asymmetry": 0.0, "isotope": "67Zn", "quadrupole_coupling_size_MHz": 2.36, "highest_NQR_line_MHz": 0.708}, "B": {"Vzz_1e21_V_per_m2": 2.55, "asymmetry": 0.0, "isotope": "11B", "quadrupole_coupling_size_MHz": 2.51, "highest_NQR_line_MHz": 1.25}, "O": {"Vzz_1e21_V_per_m2": -6.24, "asymmetry": 0.92, "isotope": "17O", "quadrupole_coupling_size_MHz": 3.86, "highest_NQR_line_MHz": 1.04}, "Cl": {"Vzz_1e21_V_per_m2": 9.68, "asymmetry": 0.0, "Vzz_axis": "along c (towards a neighbouring Zn)", "isotope": "35Cl", "quadrupole_coupling_size_MHz": 19.1, "highest_NQR_line_MHz": 9.56}}}, "ground_state": {"method": "r²SCAN", "program": "our DFT code", "energy_above_hull_meV_per_atom": 0, "magnetic_order": "none"}, "repeats": [{"of": "a calculation of field gradients", "report": ["Electric field gradients at Cl, by VASP in r²SCAN, for the crystal at rest. Vzz is the tensor's principal value of largest size, in 10²¹ V/m², and η its asymmetry. C_Q is the size of eQVzz/h, for ³⁵Cl, which has spin 3/2 and Q = −81.7 mb. Every atom is held where it was in our DFT code's calculation of the field gradients.", "Cl: Vzz = +9.36 along c (towards a neighbouring Zn) and η = 0, so ³⁵Cl has C_Q = 18.5 MHz and its NQR line at 9.24 MHz.", "Vzz at other sites: Rb +1.79, Zn +0.57, B +3.31, O −6.31 (with η = 0.90, so of unsure sign).", "In our tests in r²SCAN, gradients of over 10²¹ V/m² differed between the two codes by 2.5% in the median, and by 14% or more at one site in ten.", "The number of sites follows from the structure, which the repeat holds, so it isn't checked."]}], "notes_on_the_results": {"notes": ["By Löwdin's projections, Cl's p orbital along the axis of Vzz holds 1.83 electrons, and the two across it 1.96 each on average. These counts move charge from anions to cations, so they compare only between sites with like neighbours, and to about 0.03 electron. In our tests an imbalance of under 0.2 electron followed the gradient poorly.", "Where the asymmetry is near 1, Vzz's sign and axis say little."]}, "run_times": {"this_property": ["Our DFT code, r²SCAN single point with electric field gradients (9 atoms, 242 k-points): 11 s on 4 vCPUs (AMD EPYC).", "Our DFT code, r²SCAN single point (9 atoms, 242 k-points): 12 s on 4 vCPUs (AMD EPYC).", "Together these used 92 vCPU-seconds."]}}